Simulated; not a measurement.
{"subject": "Diffusion of one Cr adatom on Si(111), with one F on each top Si atom", "series": ["Adatoms on Si(111), with one F on each top Si atom, in which the adatom changes"], "substrate": "The cell has F₉H₉Si₅₄ and one adatom, in 11.53 × 11.53 Å at 120°, and is 25.6 Å high. The slab was cut from the bulk crystal, with 3 bilayers and an H-capped back. The lowest bilayer and its H are held. Its lattice constants are r²SCAN+rVV10's. The full, ordered layer is an idealised ending. The clean slab was relaxed in each semilocal method, also from one random shake, which found nothing lower by over 0.02 eV.", "method": {"r²SCAN+rVV10": "Plane-wave PAW in the DFT code, with a cutoff of 570 eV (the middle of a smooth one), 2 × 2 k-points centred on Γ, Gaussian smearing of 0.01 eV extrapolated to zero, and a dipole correction. Spin is collinear, with a free moment. Each site and saddle is converged to 0.03 eV/Å on DFT's own forces, and each saddle's DFT curvature along its path is negative or nearly zero, unless a doubt says otherwise. Forces had an SCF tolerance of 1e-6 eV an atom, which is looser than the default. Each energy had the default, and the program's search for lower electronic states.", "rev-vdW-DF2": "Converged in the same way in the same cell, with a cutoff of 510 eV. Its points began at r²SCAN+rVV10's, and it had no search of its own for other sites or paths.", "PBEsol": "Converged in the same way in the same cell, with a cutoff of 510 eV. r²SCAN+rVV10's points didn't give its barriers, so it had a search of its own, from those paths.", "HSE06+D3(BJ)": "Single points on r²SCAN+rVV10's structures, at 510 eV, with the search for lower electronic states. D3 has its published weights, under which its coefficients can jump along a path, so the barriers are HSE06's without it. Only each route's highest saddle was repeated.", "search": "The learned potential PET-OMat-S v1.0.0, corrected to this case's 23 r²SCAN+rVV10 points, proposed the structures. From 8 unlike places it found 2 sites and traced 3 paths between sites. Exchange with the surface's atoms isn't covered. Every energy here is DFT's, but which sites a saddle joins, and the stability of each point in other directions, rest on that corrected potential. Two uncorrected potentials also relaxed starts on and between the surface's caps. DFT tried 3 proposals of theirs, which gave no site under the lowest until then. Routes that stop at a minimum beneath the surface weren't sought.", "left_out": "The energies have no zero-point or thermal part, and no spin–orbit coupling. The cell is neutral, and the surface has no defects but those named."}, "known_errors": ["Against 87 measured barriers on flat faces, mostly of metals, r²SCAN+rVV10's median error is 26% (0.08 eV), more often too high than too low, which misses our mark of 20%. Between cases that share an adatom or a substrate and differ by over 0.1 eV, it has the right order in 169 of 186 pairs, with a mean error of 47% of the mean difference. The measurements have errors too, and those of different laboratories sometimes differ severalfold. Only 9 of them aren't on metals (Ge(001), Si(001), TiO2(110), graphene), and there the median error is 31% (0.09 eV), or 26% in PBEsol.", "Against 26 measured adsorption energies of metal atoms, nearly all on metals, r²SCAN+rVV10's median error is 26% (0.53 eV; always guessing the measured median gives 15%), and it binds too strongly in 21. That misses our mark of 10%.", "A harder search from other starts, begun on another potential, was made for 19 random cases of this sort (4 slower ones, on the less symmetric faces above all, had not ended, and may do worse). It changed 1 of 18 barriers by over 0.03 eV (+0.12 eV), and 3 more had a value in only one of the searches. Rearranged structures are only met by chance, and it met one over 0.1 eV below the usual search's lowest in 4 of those cases. In one its lowest site was 0.1 eV (3%) lower.", "Thicker or wider slabs of this sort weren't tried with an adatom."], "meanings": "An adsorption energy is from the clean slab and the free atom, and is negative where the atom binds. A barrier for hopping is the highest saddle on the lowest route that was found from the adatom's lowest site to a copy of it, less that site's energy. A structure counts as rearranged, and not as a site, if an atom of the slab has left its place, or if the adatom lies over 2 Å below where it would touch the slab from above (by covalent radii). The capping F isn't counted in that height, so a site may lie between the caps or under them. At a site no such F has come off the slab.", "doubts": ["Some of these results are doubtful; see the notes after them."], "energies_eV": {"barrier for hopping, in the easiest direction": {"r²SCAN+rVV10": 0.128, "rev-vdW-DF2": 0.148, "PBEsol": 0.103, "HSE06": 0.112}, "adsorption energy": {"r²SCAN+rVV10": -1.285, "rev-vdW-DF2": -1.268, "PBEsol": -1.576, "HSE06+D3(BJ)": -1.282}}, "agreement_between_methods": ["The barrier for hopping spans 0.045 eV among these 4 methods, or 37% of their mean size.", "The adsorption energy spans 0.308 eV among these 4 methods, or 23% of their mean size.", "They agree on the sign of each energy that more than one of them gives."], "rates_per_second": {"about": "At 25, 100, 250 and 400 °C, for crossing one copy of that saddle from the site that its barrier counts from, by transition-state theory with no tunnelling or recrossing. Every method takes r²SCAN+rVV10's prefactors, which treat the adatom alone, on a held slab, as a quantum harmonic oscillator. The prefactors haven't been checked against measurements, and an error of 0.1 eV in a barrier changes a rate 49-fold at 25 °C and 5.6-fold at 400 °C.", "hopping, in the easiest direction": {"prefactor": "4.0e12, 3.9e12, 3.8e12, 3.8e12 (from vibrations of 1.6, 3.6 and 8.1 THz at the site, and 2.4 and 5.1 THz across the saddle)", "note": "The barrier is under 3 kT from 250 °C in r²SCAN+rVV10, PBEsol and HSE06, and from 400 °C in rev-vdW-DF2. The motion is then no longer by separate hops, and the rate is only a scale.", "r²SCAN+rVV10": "2.7e10, 7.3e10, 2.2e11, 4.2e11", "rev-vdW-DF2": "1.2e10, 3.9e10, 1.4e11, 3.0e11", "PBEsol": "7.2e10, 1.6e11, 3.9e11, 6.4e11", "HSE06": "5.1e10, 1.2e11, 3.2e11, 5.5e11", "fastest_over_slowest": "5.8, 4.1, 2.7, 2.2"}}, "routes_in_r²SCAN+rVV10": {"barrier for hopping, in the easiest direction": "Routes of this height span the whole plane. On the corrected potential one of them has 2 moves, of 1.9 and 1.9 Å, and advances by (1.9, -3.3) Å."}, "sites_and_saddles_in_r²SCAN+rVV10": {"lowest site": {"nearest_neighbours_A": "2 F at 2.03, 3 Si at 2.86", "height_over_the_clean_slab's_outermost_atom_A": 0.26, "most_displaced_atom_of_the_slab": "Si, by 0.20 Å", "adatom's_Hirshfeld_moment_muB": 4.47, "cell's_moment_muB": 4.0, "highest_filled_and_lowest_empty_level_at_the_sampled_k_points_from_the_vacuum_eV": {"HSE06+D3(BJ)": [-4.42, -4.28]}, "atoms_around_the_adatom_A": "Cr 0.00 0.00 0.00; F 0.99 -1.74 -0.33; F -1.01 1.73 -0.33; Si 0.98 -1.73 -2.05; Si -1.01 1.72 -2.05; Si -0.96 -0.55 -2.64; F 2.71 1.57 -0.28; F -2.81 -1.62 -0.28; Si 2.82 1.63 -1.90; Si -2.88 -1.66 -1.90; Si 2.90 -0.57 -2.68; Si 0.95 2.79 -2.68"}, "saddle of the hop": {"energy_over_the_lowest_site_eV": 0.128, "nearest_neighbours_A": "1 F at 2.11, 2 F at 2.23, 1 Si at 2.83, 2 Si at 3.00", "height_over_the_clean_slab's_outermost_atom_A": 0.17, "most_displaced_atom_of_the_slab": "Si, by 0.17 Å", "adatom's_Hirshfeld_moment_muB": 4.47, "cell's_moment_muB": 4.0, "highest_filled_and_lowest_empty_level_at_the_sampled_k_points_from_the_vacuum_eV": {"HSE06+D3(BJ)": [-4.43, -4.28]}, "adatom's_rough_share_of_the_motion_along_the_path": 0.7, "atoms_around_the_adatom_A": "Cr 0.00 0.00 0.00; F -1.82 1.05 -0.23; F 2.05 0.86 -0.22; F 0.28 -2.20 -0.22; Si -1.80 1.04 -1.93; Si 2.11 0.98 -1.89; Si 0.20 -2.32 -1.89; Si 0.18 2.11 -2.56; Si -1.74 -1.21 -2.56; Si 2.13 -1.23 -2.62"}}, "in_the_other_searches": {"PBEsol": {"lowest site": {"nearest_neighbours_A": "2 F at 2.01, 1 Si at 2.74, 2 Si at 2.77", "size_of_the_adatom's_moment_muB": 4.28}, "saddle of the easiest hop": {"nearest_neighbours_A": "1 F at 2.13, 2 F at 2.20, 1 Si at 2.54, 1 Si at 2.87, 2 Si at 2.94", "size_of_the_adatom's_moment_muB": 4.25}}}, "clean_surface": {"band_edges_on_a_Γ_centred_3x3_mesh_from_the_vacuum_eV": {"r²SCAN+rVV10": [-6.69, -5.53], "HSE06+D3(BJ)": [-7.07, -5.48]}, "the_same_at_the_k_points_of_the_adatom's_runs,_which_can_miss_the_edges": {"r²SCAN+rVV10": [-6.69, -5.53], "HSE06+D3(BJ)": [-7.07, -5.47]}}, "free_atom": {"moment_muB": {"r²SCAN+rVV10": 6.0, "rev-vdW-DF2": 6.0, "PBEsol": 6.0, "HSE06+D3(BJ)": 6.0}}, "notes_on_the_results": {"doubts": ["For the lowest site and saddle of the hop, the program warned in HSE06+D3(BJ) that the gap may close between the k-points."]}, "run_times": ["r²SCAN+rVV10 relaxation of a clean slab (72 atoms): 74 s on 16 vCPUs (AMD EPYC).", "search for sites and paths on the learned potential PET-OMat-S v1.0.0 (73 atoms): 62 s on 8 vCPUs (AMD EPYC).", "r²SCAN+rVV10 single points that steer the search in the DFT code, 4 runs (73 atoms): 111 to 175 s each on 16 vCPUs (AMD EPYC).", "search for sites and paths on the learned potential PET-OMat-S v1.0.0, corrected to the DFT points so far, 5 runs (73 atoms): 74 to 227 s each on 8 vCPUs (AMD EPYC, Intel Xeon).", "r²SCAN+rVV10 single points that steer the search in the DFT code, 6 runs (73 atoms): 13 to 21 s each on one H100.", "r²SCAN+rVV10 points that settle a minimum, and its search for lower states, in the DFT code (73 atoms): 42 s on one H100.", "r²SCAN+rVV10 points that settle a saddle, and its search for lower states, in the DFT code, 2 runs (73 atoms): 34 to 48 s each on one H100.", "search for sites between the caps, on the learned potential PET-OMat-S v1.0.0 (73 atoms): 37 s on 16 vCPUs (AMD EPYC).", "search for sites between the caps, on the learned potential PET-MAD-S v1.6.0 (73 atoms): 77 s on 16 vCPUs (AMD EPYC).", "r²SCAN+rVV10 single point of a clean slab, with the search for lower states, in the DFT code (72 atoms): 52 s on 16 vCPUs (AMD EPYC).", "r²SCAN+rVV10 states of a free atom in the DFT code (1 atoms): 37 s on 8 vCPUs (AMD EPYC).", "r²SCAN+rVV10 single point of a clean slab, for its band edges, in the DFT code (72 atoms): 9 s on one H200.", "r²SCAN+rVV10 single points for the adatom's vibrations in the DFT code, 2 runs (73 atoms): 20 to 23 s each on one H100.", "rev-vdW-DF2 relaxation of a clean slab, 2 runs (72 atoms): 16 to 64 s each on 16 vCPUs (AMD EPYC).", "rev-vdW-DF2 single point of a clean slab, with the search for lower states, in the DFT code (72 atoms): 41 s on 16 vCPUs (AMD EPYC).", "rev-vdW-DF2 states of a free atom in the DFT code (1 atoms): 26 s on 8 vCPUs (AMD EPYC).", "rev-vdW-DF2 points that settle a minimum, and its search for lower states, in the DFT code (73 atoms): 40 s on one H100.", "rev-vdW-DF2 points that settle a saddle, and its search for lower states, in the DFT code, 2 runs (73 atoms): 33 to 36 s each on one H100.", "PBEsol relaxation of a clean slab, 2 runs (72 atoms): 12 to 57 s each on 16 vCPUs (AMD EPYC).", "PBEsol single point of a clean slab, with the search for lower states, in the DFT code (72 atoms): 44 s on 16 vCPUs (AMD EPYC).", "PBEsol states of a free atom in the DFT code (1 atoms): 13 s on 8 vCPUs (AMD EPYC).", "PBEsol points that settle a minimum, and its search for lower states, in the DFT code, 2 runs (73 atoms): 35 to 47 s each on one H100.", "PBEsol points that settle a saddle, and its search for lower states, in the DFT code, 2 runs (73 atoms): 45 to 52 s each on one H100.", "PBEsol single points that steer the search in the DFT code (73 atoms): 18 s on one H100.", "HSE06+D3(BJ) single point of a clean slab, with the search for lower states, in the DFT code (72 atoms): 25 s on one H200.", "HSE06+D3(BJ) states of a free atom in the DFT code (1 atoms): 27 s on 8 vCPUs (AMD EPYC).", "HSE06+D3(BJ) single point of a clean slab, for its band edges, in the DFT code (72 atoms): 13 s on one H200.", "HSE06+D3(BJ) single points, with the search for lower states, in the DFT code (73 atoms): 66 s on one H100."]}